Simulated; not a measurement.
{"formula": "WMnRu2", "space_group": "Fm-3m", "property": "plasma frequency and Fermi velocity", "method": {"name": "r²SCAN", "program": "The DFT code and BoltzTraP2 26.3.1", "known_error": "In our tests on 28 metals, its plasma frequencies missed the measured ones by 13% in the median and were mostly too high, most of all in the magnets Fe and FeSn, at 1.7 and 2.6 times the measured."}, "notes": ["BoltzTraP2 interpolated the bands from 286 irreducible k-points. The sums over the Fermi surface are at 300 K, without spin–orbit coupling. The plasma frequency is Drude's, unscreened. All electrons are taken to have one mean free path λ, which isn't calculated. Correlations that make electrons heavier are left out.", "These are the figures of the magnetic order that is given, and can change much with that order.", "The remaining notes are on the crystal's structure and ground state.", "r²SCAN can give a metal moments that are too large, or that the real one lacks, and can choose the wrong order."], "structure": {"cell": {"a": 6.122}, "sites": [["W", "4a", 0, 0, 0], ["Mn", "4b", 0.5, 0.5, 0.5], ["Ru", "8c", 0.25, 0.25, 0.25]], "relaxed_in": "r²SCAN", "starting_structure": "a calculated one from the Alexandria database"}, "values": {"plasma_frequency_eV": 3.69, "rms_fermi_velocity_1e5_m_per_s": 5.73, "resistivity_times_mean_free_path_1e-16_ohm_m2": 22.0, "spin_polarisation_of_current_percent": -19}, "ground_state": {"method": "r²SCAN", "program": "dft", "energy_above_hull_meV_per_atom": 0, "magnetic_order": "ferromagnetic"}, "notes_on_the_results": {"notes": ["The mean plasma frequency is 2.35 eV for the majority spin and 2.85 eV for the minority spin, which add in squares. In these sums the two spins have 0.11 and 0.12 states per eV and atom, with root-mean-square velocities of 5.28 and 6.11 × 10⁵ m/s. With one relaxation time, the current's spin polarisation is 19%, in favour of the minority spin."]}, "run_times": {"this_property": ["r²SCAN single point with band energies, 3 runs (4 atoms, 16×16×16 k-mesh, spin-polarised): from 20 s (bands at 56 k-points) to 33 s (bands at 286 k-points) on 4 vCPUs (Intel Xeon), summing to 76 s.", "r²SCAN single point with band energies, 2 runs (4 atoms, 16×16×16 k-mesh, bands at 320 k-points, spin-polarised): 6 to 14 s each on 16 vCPUs.", "BoltzTraP2, band interpolation and Boltzmann transport, 3 runs (4 atoms, 6 bands): from 10 s (120 irreducible k-points) to 12 s (286 irreducible k-points) on 4 vCPUs (AMD EPYC), summing to 33 s.", "Together these used 13 vCPU-minutes."]}}